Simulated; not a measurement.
{"formula": "SrYGa4", "space_group": "I-4m2", "property": "optical response and colour of a metal", "method": {"name": "r²SCAN", "program": "dft", "known_error": "In our tests on 21 metals, its reflectance near 633 nm missed the measured one by 4 percentage points in the median, but by 19 to 28 in copper, TiN and AuAl₂, and in an earlier test by 38 in VN."}, "notes": ["The spectrum is that of independent particles, without local fields or spin–orbit coupling. The free electrons' damping isn't calculated, but taken as 0.1 eV. The transitions between bands are smeared by 0.1 eV, and their lifetimes, which would smooth peaks and dips, are left out.", "A reflectance is a flat surface's at normal incidence, and the colour is that of its mirror reflection in daylight. They and ε are means over polarisations. The film is free-standing and has that mean ε, and the sunlight is AM1.5G. The sphere is far smaller than the wavelength, and a value for a range is a mean over photon energy. The dip is the lowest clear local minimum from 390 to 750 nm, and its place is only rough.", "The lowest plasmon is taken as the first energy at which ε₁ rises through zero with an ε₂ under 2, or under 5 if that zero is sharp. The strongest peak of energy loss can lie far higher. Over 8 eV ε₁ often grazes zero, so the plasmon can be many eV wide, and another zero could have counted. Its energy hasn't been tested against measurement."], "values": {"unscreened_plasma_energy_of_free_electrons_eV": 4.13, "least_unscreened_plasma_energy_over_polarisations_eV": 3.59, "polarisation_of_plasmon_and_onset": "across c", "lowest_plasmon_eV": 13.06, "interband_onset_eV": null, "reflectance_percent": {"450 nm": 43, "550 nm": 42, "633 nm": 45, "650 nm": 46}, "permittivity_at_633_nm": {"ε1": 3.3, "ε2": 15}, "dip_in_reflectance": {"wavelength_nm": 480, "reflectance_percent": 42}, "interband_ε2": {"0.5 eV": 23, "0.75 eV": 16, "1 eV": 14, "1.25 eV": 15, "1.5 eV": 15, "2 eV": 14, "3 eV": 13, "5 eV": 8.0}, "colour_CIELAB": {"L*": 71, "a*": 2, "b*": 0, "C*": 2}, "sunlight_absorbed_by_an_opaque_piece_percent": 50, "daylight_through_a_10_nm_film_percent": 32, "width_of_hyperbolic_range_eV": 0.0, "absorption_of_a_small_sphere_in_water_um2_per_um3": {"400 to 700 nm": 16, "700 to 1350 nm": 8.2}, "mean_interband_ε2_from_800_to_2500_nm": 16}, "structure": {"cell": {"a": 4.266, "c": 15.011}, "sites": [["Sr", "2a", 0, 0, 0], ["Y", "2c", 0, 0.5, 0.25], ["Ga", "4e", 0, 0, 0.4139], ["Ga", "4f", 0, 0.5, 0.6694]], "relaxed_in": "r²SCAN", "starting_structure": "a calculated one from the Alexandria database"}, "ground_state": {"method": "r²SCAN", "program": "dft", "energy_above_hull_meV_per_atom": 67, "magnetic_order": "none"}, "notes_on_the_results": {"notes": ["The free electrons' plasma energy is 4.13 eV (4.4 across c and 3.6 along c). The plasmon is given for light polarised across c, where the crystal conducts best. That polarisation's ε₁ first rises through zero at 1.12 eV, but with an ε₂ of 16 that is too damped to count as a plasmon. The lowest zero that is sharp, or has little loss, is the plasmon at 13.06 eV.", "For light polarised across c, the ε₂ of the transitions between bands is already over 1 at 0.3 eV, the lowest energy that is looked at, so no onset is given. A clear window, in which it stays under 1 just above the plasmon, is looked for only where the plasmon lies under 5 eV.", "At 633 nm, depending on the polarisation, it reflects 42% across c and 51% along c, a contrast of 9 points.", "The absorption of a small sphere of it in water has no strong, clear peak between 0.5 and 5 eV, but rises to 67 μm² per μm³ by 5 eV. The sphere's plasmon needs ε₁ near −3.5 and a small ε₂.", "From 2.40 eV to 2.86 eV, ε₁ is negative for one polarisation and positive for another, and that is the widest of several such stretches. But to count as hyperbolic it has to be larger in size than ε₂ in both, and no such range is 0.05 eV wide. Within that stretch it comes nearest at 2.48 eV, where ε is 4.7 + 9.6i across c and −0.89 + 19i along c."]}, "run_times": {"this_property": ["r²SCAN single point with independent-particle optics (6 atoms, 400 k-points, 200-point k-mesh for the optics, 87 bands, k·p interpolation between the k-points): 60 s on 4 vCPUs (Intel Xeon)."]}}